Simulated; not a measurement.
{"formula": "YCu4Zn", "space_group": "F-43m", "property": "plasma frequency and Fermi velocity", "method": {"name": "r²SCAN", "program": "The DFT code and BoltzTraP2 26.3.1", "known_error": "In our tests on 28 metals, its plasma frequencies missed the measured ones by 13% in the median and were mostly too high, most of all in the magnets Fe and FeSn, at 1.7 and 2.6 times the measured."}, "notes": ["BoltzTraP2 interpolated the bands from 511 irreducible k-points. The sums over the Fermi surface are at 300 K, without spin–orbit coupling. The plasma frequency is Drude's, unscreened. All electrons are taken to have one mean free path λ, which isn't calculated. Correlations that make electrons heavier are left out."], "structure": {"cell": {"a": 7.037}, "sites": [["Y", "4a", 0, 0, 0], ["Cu", "16e", 0.6237, 0.6237, 0.6237], ["Zn", "4c", 0.25, 0.25, 0.25]], "relaxed_in": "r²SCAN", "starting_structure": "a calculated one from the Alexandria database"}, "values": {"plasma_frequency_eV": 4.75, "rms_fermi_velocity_1e5_m_per_s": 5.48, "resistivity_times_mean_free_path_1e-16_ohm_m2": 12.3}, "ground_state": {"method": "r²SCAN", "program": "dft", "energy_above_hull_meV_per_atom": 14, "magnetic_order": "none"}, "notes_on_the_results": {"notes": ["On their own k-mesh, these sums have 0.42 states per eV and atom at the Fermi level."]}, "run_times": {"this_property": ["r²SCAN single point with band energies, 6 runs (6 atoms, 8×8×8 k-mesh): from 11 s (bands at 45 k-points) to 25 s (bands at 320 k-points) on 4 vCPUs (AMD EPYC), summing to 1.8 min.", "r²SCAN single point with band energies (6 atoms, 8×8×8 k-mesh, bands at 511 k-points): 13 s on 16 vCPUs (AMD EPYC).", "BoltzTraP2, band interpolation and Boltzmann transport, 4 runs (6 atoms, 4 bands): from 8 s (45 irreducible k-points) to 11 s (511 irreducible k-points) on 4 vCPUs (AMD EPYC), summing to 36 s.", "Together these used 13 vCPU-minutes."]}}